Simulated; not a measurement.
{"formula": "Li4Al3Ge3O12Br", "space_group": "P-43n", "property": "phonon spectrum", "method": {"name": "harmonic phonons by finite displacements in r²SCAN", "program": "The DFT code for the forces and phonopy 4.13 for the interpolation, with our own scripts for the force constants and sums", "known_error": "In our tests of r²SCAN on insulators without moments, the highest optical frequency at Γ, without any longitudinal shift, was typically 1.3% from the measured one (91 crystals) and the entropy at 298 K 1.2% (62), with nine in ten within about 6 and 4%, but one soft polar mode was 30% too low."}, "notes": ["The force constants are from frozen waves at 4 distinct wavevectors, on a superlattice that is at least 17 Å across.", "The LO–TO splitting is from Born charges and ε∞ found by perturbation theory with r²SCAN.", "The sums over the modes are given whether or not the crystal survives to each temperature, and leave out anharmonicity and thermal expansion.", "An instability between the calculated wavevectors could be missed, as could a weak one to a uniform strain.", "The Debye temperature is that of a Debye spectrum with the same mean frequency, and can lie far from the usual one, which rests on the sound waves.", "The dispersion's lines are in the reciprocal axes of the conventional cell, and run from Γ up to the wave that doubles the primitive cell. A point with * is interpolated, which is least sure for the lowest branches, and can make a real mode imaginary. At ζ = 0 the longitudinal modes have their shift for that direction. Only the lowest and the highest modes are listed, and … stands for the rest.", "The remaining notes are on the crystal's structure and ground state.", "The gap in r²SCAN is typically 20 to 30% too narrow, by our tests."], "values": {"has_imaginary_modes": false, "highest_frequency_cm-1": 916, "optical_frequencies_at_gamma_cm-1": [68, 68, 68, 76, 76, 76, 106, 106, 106, 124, 124, 124, 130, 150, 150, 152, 152, 152, 152, 152, 152, 168, 168, 168, 170, 170, 170, 207, 207, 207, 232, 232, 232, 248, 248, 248, 249, 249, 255, 267, 267, 267, 270, 270, 270, 270, 278, 278, 278, 294, 294, 294, 310, 310, 310, 318, 318, 318, 324, 324, 340, 340, 340, 352, 352, 352, 365, 365, 365, 387, 394, 394, 406, 406, 406, 408, 408, 408, 419, 419, 419, 427, 427, 427, 470, 470, 471, 535, 545, 545, 545, 547, 547, 601, 601, 615, 615, 615, 626, 626, 626, 657, 657, 657, 666, 682, 682, 682, 684, 684, 684, 793, 812, 812, 812, 818, 818, 818, 828, 828, 828, 830, 830, 830, 853, 864, 864, 874, 874, 874, 905, 905, 913, 913, 913], "frequencies_at_zone_boundary_cm-1": {"X": [60, 60, 61, 61, 70, 70, 81, 81, 83, 83, 94, 94, 101, 101, 129, 129, 132, 132, 145, 145, 160, 160, 163, 163, 165, 165, 181, 181, 182, 182, 226, 226, 227, 227, 229, 229, 237, 237, 237, 237, 251, 251, 261, 261, 261, 261, 266, 266, 281, 281, 284, 284, 285, 285, 304, 304, 316, 316, 320, 320, 323, 323, 330, 330, 343, 343, 352, 352, 364, 364, 367, 367, 396, 396, 402, 402, 406, 406, 408, 408, 413, 413, 421, 421, 427, 427, 454, 454, 477, 477, 538, 538, 546, 546, 548, 548, 603, 603, 608, 608, 622, 622, 632, 632, 649, 649, 664, 664, 684, 684, 689, 689, 694, 694, 800, 800, 813, 813, 816, 816, 829, 829, 830, 830, 830, 830, 858, 858, 869, 869, 874, 874, 904, 904, 912, 912, 912, 912], "M": [61, 61, 62, 62, 67, 67, 69, 69, 84, 86, 87, 91, 114, 114, 130, 132, 132, 132, 149, 149, 152, 152, 158, 158, 169, 176, 176, 181, 186, 186, 213, 224, 224, 227, 227, 230, 231, 234, 250, 250, 252, 258, 260, 266, 267, 267, 269, 275, 275, 275, 279, 286, 292, 292, 293, 297, 311, 314, 315, 315, 321, 321, 338, 338, 338, 344, 345, 356, 358, 358, 359, 376, 384, 384, 395, 402, 402, 405, 414, 416, 416, 416, 420, 424, 424, 446, 465, 465, 469, 474, 535, 541, 541, 542, 545, 552, 591, 609, 610, 610, 610, 632, 640, 640, 644, 650, 657, 657, 663, 665, 692, 692, 712, 712, 803, 804, 807, 807, 813, 816, 827, 827, 830, 830, 832, 832, 858, 861, 868, 868, 870, 873, 901, 901, 910, 912, 916, 916], "R": [68, 68, 68, 68, 68, 68, 82, 82, 82, 82, 82, 82, 107, 107, 107, 107, 146, 146, 146, 146, 146, 146, 158, 158, 158, 158, 172, 172, 211, 211, 229, 229, 229, 229, 229, 229, 244, 244, 244, 244, 244, 244, 270, 270, 270, 270, 270, 270, 274, 274, 290, 290, 290, 290, 290, 290, 320, 320, 320, 320, 327, 327, 327, 327, 327, 327, 352, 352, 352, 352, 352, 352, 390, 390, 406, 406, 406, 406, 406, 406, 420, 420, 420, 420, 462, 462, 462, 462, 462, 462, 541, 541, 541, 541, 541, 541, 609, 609, 609, 609, 609, 609, 658, 658, 658, 658, 658, 658, 658, 658, 658, 658, 731, 731, 808, 808, 808, 808, 808, 808, 825, 825, 832, 832, 832, 832, 866, 866, 866, 866, 866, 866, 909, 909, 909, 909, 909, 909]}, "dispersion_cm-1": {"(ζ, 0, 0)": {"ζ = 0": [0, 0, 0, 68, 68, 68, 76, 76, 79, 106, 106, 106, 124, 124, 124, 130, 150, 150, 152, 152, 152, 152, 152, 152, 168, 168, 168, 170, 170, 170, 207, 207, 207, "…", 864, 864, 874, 874, 874, 905, 905, 908, 913, 913, 913], "ζ = 1/4*": [34, 34, 49, 68, 68, 68, 76, 77, 77, 97, 97, 102, 112, 125, 125, 130, 137, 140, 140, 149, 156, "…", 904, 905, 910, 912, 912, 913], "ζ = 1/2": [60, 60, 61, 61, 70, 70, 81, 81, 83, 83, 94, 94, 101, 101, 129, 129, 132, 132, 145, 145, 160, 160, 163, 163, 165, 165, 181, 181, 182, 182, "…", 869, 869, 874, 874, 904, 904, 912, 912, 912, 912]}, "(ζ, ζ, 0)": {"ζ = 0": [0, 0, 0, 68, 68, 68, 76, 76, 79, 106, 106, 106, 124, 124, 124, 130, 150, 150, 152, 152, 152, 152, 152, 152, 168, 168, 168, 170, 170, 170, 207, 207, 207, "…", 864, 864, 874, 874, 874, 905, 905, 908, 913, 913, 913], "ζ = 1/4*": [33, 46, 65, 68, 69, 69, 75, 78, 83, 90, 93, 94, 106, 120, 128, "…", 906, 907, 912, 913, 914], "ζ = 1/2": [61, 61, 61, 62, 67, 67, 69, 69, 84, 86, 87, 91, 114, 114, 130, 132, 132, 132, 149, 149, "…", 901, 901, 910, 912, 916, 916]}, "(ζ, ζ, ζ)": {"ζ = 0": [0, 0, 0, 68, 68, 68, 76, 76, 79, 106, 106, 106, 124, 124, 124, 130, 150, 150, 152, 152, 152, 152, 152, 152, 168, 168, 168, 170, 170, 170, 207, 207, 207, "…", 864, 864, 874, 874, 874, 905, 905, 908, 913, 913, 913], "ζ = 1/4*": [46, 46, 66, 66, 70, 70, 75, 75, 87, 87, 91, 99, 102, 120, 120, 126, 126, 144, 144, 150, 158, 158, 161, 161, "…", 873, 906, 906, 907, 911, 911, 914], "ζ = 1/2": [68, 68, 68, 68, 68, 68, 82, 82, 82, 82, 82, 82, 107, 107, 107, 107, 146, 146, 146, 146, 146, 146, 158, 158, 158, 158, 172, 172, 211, 211, 229, 229, 229, 229, 229, 229, 244, 244, 244, 244, 244, 244, 270, 270, 270, 270, 270, 270, 274, 274, 290, 290, 290, 290, 290, 290, 320, 320, 320, 320, 327, 327, 327, 327, 327, 327, 352, 352, 352, 352, 352, 352, "…", 808, 808, 808, 808, 808, 808, 825, 825, 832, 832, 832, 832, 866, 866, 866, 866, 866, 866, 909, 909, 909, 909, 909, 909]}}, "density_of_states": {"bin_width_cm-1": 50, "percent_of_modes": [1, 8, 5, 8, 7, 10, 9, 6, 8, 3, 4, 1, 6, 6, 1, 0, 8, 4, 4]}, "mean_frequency_cm-1": 426, "mean_frequency_by_element_cm-1": {"Li": 346, "Al": 486, "Ge": 303, "O": 498, "Br": 72}, "debye_temperature_of_the_mean_frequency_K": 817, "widest_gap_cm-1": 62, "branch_groups": [{"branches": 90, "range_cm-1": [0, 477], "kinetic_energy_percent": {"O": 41, "Li": 26, "Ge": 16, "Al": 11}}, {"branches": 6, "range_cm-1": [535, 552], "kinetic_energy_percent": {"O": 86}}, {"branches": 18, "range_cm-1": [591, 731], "kinetic_energy_percent": {"O": 57, "Al": 31, "Ge": 12}}, {"branches": 6, "range_cm-1": [793, 818], "kinetic_energy_percent": {"O": 80, "Al": 14}}, {"branches": 6, "range_cm-1": [825, 832], "kinetic_energy_percent": {"O": 81, "Al": 14}}, {"branches": 6, "range_cm-1": [853, 874], "kinetic_energy_percent": {"O": 91}}, {"branches": 6, "range_cm-1": [901, 916], "kinetic_energy_percent": {"O": 78, "Al": 19}}], "zero_point_energy_meV_per_atom": 79.2, "vibrational_free_energy_meV_per_atom": {"50 K": 79, "100 K": 78, "200 K": 70, "298 K": 55, "600 K": -23, "1000 K": -180}, "vibrational_entropy_J_per_K_mol_atoms": {"50 K": 1.3, "100 K": 4.3, "200 K": 11.2, "298 K": 17.4, "600 K": 31.5, "1000 K": 43.4}, "isochoric_heat_capacity_J_per_K_mol_atoms": {"50 K": 2.6, "100 K": 6.8, "200 K": 13.4, "298 K": 17.4, "600 K": 22.4, "1000 K": 23.9}, "isochoric_specific_heat_at_298_K_J_per_g_K": 0.67, "mean_on_site_force_constant_N_per_m": {"Li": 52, "Al": 472, "Ge": 634, "O": 303, "Br": 28}, "rms_displacement_along_one_axis_at_298_K_Å": {"Li": 0.123, "Al": 0.08, "Ge": 0.078, "O": 0.095, "Br": 0.141}, "rms_displacement_along_one_axis_at_0_K_Å": {"Li": 0.088, "Al": 0.045, "Ge": 0.037, "O": 0.058, "Br": 0.055}}, "structure": {"cell": {"a": 8.645}, "sites": [["Li", "8e", 0.1791, 0.1791, 0.1791], ["Al", "6c", 0.25, 0.5, 0], ["Ge", "6d", 0.25, 0, 0.5], ["O", "24i", 0.0971, 0.3621, 0.6384], ["Br", "2a", 0, 0, 0]], "relaxed_in": "r²SCAN", "starting_structure": "a calculated one from the Materials Project"}, "ground_state": {"method": "r²SCAN", "program": "dft", "energy_above_hull_meV_per_atom": 2, "magnetic_order": "none"}, "notes_on_the_results": {"notes": ["The optical frequencies at Γ are without the shift of the longitudinal modes, which takes none above the highest.", "The zone's boundary is listed only where a wave doubles the cell. The softest mode there has 56% of its kinetic energy on Br, 19% on Ge and 16% on O, and moves the atoms mostly across the wavevector. Br moves furthest."]}, "run_times": {"this_property": ["r²SCAN single point (46 atoms, 16 k-points): 34 s on 4 vCPUs (AMD EPYC).", "r²SCAN single point, 56 runs: from 11 s (46 atoms, 16 k-points) to 46 s (92 atoms, 8 k-points) on 16 vCPUs (AMD EPYC), summing to 23 min.", "r²SCAN DFPT permittivity and Born charges with their ground state (46 atoms, 3×3×3 k-mesh, further k-points of its own for the field's response): 31 s on 16 vCPUs (AMD EPYC).", "phonopy, phonon spectrum and thermal properties from given force constants (46 atoms): 9 s on 4 vCPUs (AMD EPYC).", "phonopy, phonon density of states from given force constants (46 atoms): 5 s on 4 vCPUs (AMD EPYC).", "phonopy, phonon dispersion from given force constants (46 atoms): 4 s on 4 vCPUs (AMD EPYC).", "Together these used 6.3 vCPU-hours."]}}